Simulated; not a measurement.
{"formula": "MgTi2O5", "space_group": "Cmcm", "property": "relaxed structure and ground state", "method": {"name": "r²SCAN", "program": "ABINIT 10.8.3", "in_general": "The crystal is relaxed with density functional theory in ABINIT, a plane-wave PAW code, using r²SCAN, a meta-GGA functional, with spin. DFT starts from a learned potential's guess (PET-MAD or PET-OMat) where that lies near the starting structure, and from the starting structure too where the guess goes far. A few collinear magnetic orders are tried wherever a moment survives, and the relaxation keeps the starting symmetry unless such an order lowers it. All this is at 0 K, for perfectly ordered crystals, without zero-point energy, spin–orbit coupling, a Hubbard U or long-range dispersion forces. ABINIT's PAW files are the JTH set, which was made with PBE.", "caveats": ["With this program's PAW files, the formation energies of some oxides, nitrides and fluorides lay 0.04 to 0.07 eV per atom from another program's in tests.", "Real samples have Mg and Ti partly exchanged. This is the fully ordered structure."]}, "values": {"volume_Å3_per_atom": 11.42, "density_g_per_cm3": 3.64, "formation_energy_eV_per_atom": -3.264, "band_gap_eV": 3.24, "least_direct_gap_eV": 3.29, "magnetic_order": "none"}, "structure": {"cell": {"a": 3.736, "b": 9.741, "c": 10.039}, "sites": [["Mg", "4c", 0, 0.1959, 0.25], ["Ti", "8f", 0, 0.133, 0.5671], ["O", "4c", 0, 0.7836, 0.25], ["O", "8f", 0, 0.0463, 0.1128], ["O", "8f", 0, 0.3135, 0.0623]], "relaxed_in": "r²SCAN", "starting_structure": "a calculated one from the Materials Project", "before_relaxation": {"space_group": "Cmcm", "cell": {"a": 3.741, "b": 9.735, "c": 10.001}, "sites": [["Mg", "4c", 0, 0.1964, 0.25], ["Ti", "8f", 0, 0.1333, 0.5667], ["O", "4c", 0, 0.7832, 0.25], ["O", "8f", 0, 0.0469, 0.1132], ["O", "8f", 0, 0.3134, 0.0621]]}}, "notes_on_the_results": {"notes": ["Relaxed MgTi₂O₅: space group Cmcm, 16 atoms in the primitive cell, 11.42 Å³ per atom, 3.64 g/cm³", "Neighbours: Mg has 6 O (2 at 2.01, 2 at 2.05 and 2 at 2.20 Å). Ti has 6 O at 1.81 to 2.19 Å [TiO₆ octahedron, uneven bonds, angles 77 to 105°]. O1 has 2 Ti at 2.01 Å and 2 Mg at 2.05 Å. O2 has 2 Ti at 1.81 and 1.99 Å and 1 Mg at 2.01 Å. O3 has 3 Ti (2 at 1.94 and 1 at 2.19 Å, the nearest two 149° apart) and 1 Mg at 2.20 Å. The shortest Ti–Ti distance is 2.92 Å, Mg–Ti 3.10 Å and Mg–Mg 3.74 Å.", "Formation energy: −3.264 eV per atom, from hcp Mg (space group P6_3/mmc), ω-Ti (space group P6/mmm, lower in r²SCAN than its usual form) and O₂ molecules.", "Magnetism: no moments survive from a start with parallel spins.", "Band gap (r²SCAN): 3.24 eV, indirect, from Γ to the zone-boundary point k = (0, 1, 0). The least direct gap is 3.29 eV, at Γ. Here k is in the reciprocal axes of the conventional cell."]}, "run_times": {"this_calculation": ["ABINIT, r²SCAN single point, 2 runs (16 atoms): 3.9 min (24 k-points, spin-polarised, light settings) and 4.0 min (108 k-points) on 16 vCPUs (AMD EPYC).", "The learned potential PET-OMat, finite-difference Hessian to precondition DFT's relaxation (16 atoms): 10 s on 4 vCPUs (AMD EPYC).", "ABINIT, r²SCAN relaxation (16 atoms, 24 k-points, 2 steps): 4.1 min on 16 vCPUs (AMD EPYC).", "ABINIT, r²SCAN single point with band energies (16 atoms, 48 k-points, bands at 93 k-points): 4.9 min on 16 vCPUs (AMD EPYC).", "Together these used 4.5 vCPU-hours."]}}